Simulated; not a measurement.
{"formula": "Sr3Zn2In2Ge4", "space_group": "P-3m1", "property": "electric field gradients and quadrupole couplings", "method": {"name": "r²SCAN", "program": "dft", "known_error": "In our tests on 74 crystals, 83 quadrupole couplings of various elements lay typically 10% from the measured ones, and within 25% four times in five, though small ones can be far off."}, "notes": ["The gradients are for atoms at rest. Vzz is the tensor's principal value of largest size. A coupling is the size of eQVzz/h, for the isotope's tabulated quadrupole moment Q (Stone, IAEA, INDC(NDS)-0833, 2021). A site's number counts its element's sites in the structure's order.", "Spin–orbit coupling is left out, which can move the gradients at and beside In. In our tests it moved some heavy elements' by next to nothing, and Bi's in Bi₂Se₃ by over half."], "caution": "Some of these results are doubtful; see the notes after them.", "values": {"sites": {"Sr1": {"Vzz_1e21_V_per_m2": -0.44, "asymmetry": 0.0, "isotope": "87Sr", "quadrupole_coupling_size_MHz": 3.27, "highest_NQR_line_MHz": 0.545}, "Sr2": {"Vzz_1e21_V_per_m2": 0.04}, "Zn": {"Vzz_1e21_V_per_m2": 10.3, "asymmetry": 0.0, "isotope": "67Zn", "quadrupole_coupling_size_MHz": 30.5, "highest_NQR_line_MHz": 9.15}, "In": {"Vzz_1e21_V_per_m2": 6.71, "asymmetry": 0.0, "Vzz_axis": "along c (towards a neighbouring Ge)", "isotope": "115In", "quadrupole_coupling_size_MHz": 125, "highest_NQR_line_MHz": 20.9}, "Ge1": {"Vzz_1e21_V_per_m2": 1.34, "asymmetry": 0.0, "isotope": "73Ge", "quadrupole_coupling_size_MHz": 6.37, "highest_NQR_line_MHz": 1.06}, "Ge2": {"Vzz_1e21_V_per_m2": -3.88, "asymmetry": 0.0, "isotope": "73Ge", "quadrupole_coupling_size_MHz": 18.4, "highest_NQR_line_MHz": 3.06}}}, "structure": {"cell": {"a": 4.413, "c": 16.585}, "sites": [["Sr", "1a", 0, 0, 0], ["Sr", "2c", 0, 0, 0.2676], ["Zn", "2d", "1/3", "2/3", 0.1349], ["In", "2d", "1/3", "2/3", 0.5628], ["Ge", "2d", "1/3", "2/3", 0.3852], ["Ge", "2d", "1/3", "2/3", 0.8663]], "relaxed_in": "r²SCAN", "starting_structure": "a calculated one from the Alexandria database"}, "ground_state": {"method": "r²SCAN", "program": "dft", "energy_above_hull_meV_per_atom": 3, "magnetic_order": "none"}, "notes_on_the_results": {"notes": ["By Löwdin's projections, In's p orbital along the axis of Vzz holds 0.59 electrons, and the two across it 0.61 each on average. These counts move charge from anions to cations, so they compare only between sites with like neighbours, and to about 0.03 electron. In our tests an imbalance of under 0.2 electron followed the gradient poorly.", "At Sr1, Sr2, Zn, Ge1 and Ge2, a coarser mesh of k-points may change the gradient by up to a quarter, or by 0.04 × 10²¹ V/m² where it is small.", "At Sr2 the asymmetry comes out as 0.00, and 87Sr's coupling and highest NQR line as 0.27 and 0.045 MHz. Only Vzz is given as a value, and it shows only that the gradient is near zero, since in a metal so small a one may be mostly the k-mesh's noise."]}, "run_times": {"this_property": ["r²SCAN single point with electric field gradients (11 atoms, 900 k-points): 13 s on 16 vCPUs (AMD EPYC).", "r²SCAN single point with electric field gradients (11 atoms, 363 k-points): 21 s on 4 vCPUs (AMD EPYC).", "r²SCAN single point (11 atoms, 363 k-points): 34 s on 4 vCPUs (AMD EPYC).", "Together these used 7.1 vCPU-minutes."]}}